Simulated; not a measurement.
{"formula": "SrFe2C2", "space_group": "I4/mmm", "property": "electric field gradients and quadrupole couplings", "method": {"name": "r²SCAN", "program": "dft", "known_error": "In our tests on 74 crystals, none a known magnet or with a U, 83 quadrupole couplings lay typically 10% from the measured ones, but small ones can be far off, and in four salts with nearly degenerate d orbitals Fe's Mössbauer splittings were mostly 1.6 to 3 times too large."}, "notes": ["The gradients are for atoms at rest. Vzz is the tensor's principal value of largest size. A coupling is the size of eQVzz/h, for the isotope's tabulated quadrupole moment Q (Stone, IAEA, INDC(NDS)-0833, 2021).", "The gradients are those of the magnetic state, whose order, uneven filling of the orbitals or slight distortion can give a site a gradient or an asymmetry that the structure's symmetry forbids. Where it makes a site's atoms differ, the largest is given. An NQR line leaves out the hyperfine field of that order, which would split it.", "The remaining notes are on the crystal's structure and ground state.", "r²SCAN puts the magnetic metals Cr, Fe and Co too low in energy beside many of their compounds, so one that has been made can seem unstable, most of all where that element is among its competing phases.", "r²SCAN can give a metal moments that are too large, or that the real one lacks, and can choose the wrong order."], "caution": "Some of these results are doubtful; see the notes after them.", "structure": {"cell": {"a": 3.527, "c": 10.436}, "sites": [["Sr", "2a", 0, 0, 0], ["Fe", "4d", 0, 0.5, 0.25], ["C", "4e", 0, 0, 0.323]], "relaxed_in": "r²SCAN", "starting_structure": "a calculated one, made by putting other elements into a structure from the Materials Project or the Crystallography Open Database and relaxing it with the learned potential PET-OMat"}, "values": {"sites": {"Sr": {"Vzz_1e21_V_per_m2": -8.56, "asymmetry": 0.0, "Vzz_axis": "along c (towards a neighbouring C)", "isotope": "87Sr", "quadrupole_coupling_size_MHz": 63.1, "highest_NQR_line_MHz": 10.5}, "Fe": {"Vzz_1e21_V_per_m2": 5.25, "asymmetry": 0.0}, "C": {"Vzz_1e21_V_per_m2": 1.84, "asymmetry": 0.0}}}, "ground_state": {"method": "r²SCAN", "program": "dft", "energy_above_hull_meV_per_atom": 142, "magnetic_order": "antiferromagnetic"}, "notes_on_the_results": {"notes": ["At Fe and C, a coarser mesh of k-points may change the gradient by up to a quarter, or by 0.04 × 10²¹ V/m² where it is small."]}, "run_times": {"this_property": ["r²SCAN single point with electric field gradients (5 atoms, 6,561 k-points, spin-polarised): 38 s on 16 vCPUs (AMD EPYC).", "r²SCAN single point with electric field gradients (5 atoms, 3,087 k-points, spin-polarised): 2.1 min on 4 vCPUs (AMD EPYC).", "Together these used 19 vCPU-minutes."]}}